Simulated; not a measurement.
{"film": "amorphous In–Ga–Zn oxide (In:Ga:Zn = 2:1:2)", "defect": "one added H", "series": "Added H atoms in amorphous In–Ga–Zn oxide (In:Ga:Zn = 2:1:2), from site to site", "method": "Plane-wave PAW DFT in our DFT code, at the one k-point (¼, ¼, ¼) and at the film's own fixed lattice. r²SCAN found the structures, with the middle of a smooth cutoff at 330 eV in the searches and then at 540 eV. HSE06, DD-PBE0 and HISS are single points at those structures, at 510 eV. DD-PBE0 has 1/ε∞ = 0.265 of exact exchange, by the film's calculated ε∞, and HISS is a double range-separated hybrid. An even number of electrons was relaxed without spin, and then tested for a lower magnetic state in r²SCAN, but in the hybrids only at saddles with a narrow gap. \"HSE06, relaxed\" is no single point, but has each structure converged again in HSE06. At each charge DFT relaxed starting structures about the site, and for a full shell that stayed there a learned potential proposed more. The lowest form at the site was taken, which needn't be the lowest in the cell. Where hops were searched, it then settled, step by step, into any lower minimum that it reaches with its electrons kept, either over less than 0.2 eV or, if that minimum is no hop away, by a way no higher than its lowest hop. Values are for the settled form unless they say otherwise. H was searched throughout one sphere, of radius 3.5 Å about an O, so its forms lie at different places. At +1 it's a hydroxyl. At −1 it was searched as H⁻ on metal, and separately as a hydroxyl beside two electrons that metals trap within 4.2 Å of the H, and a level takes the lower of those in each method unless it says otherwise. That second search mostly began by drawing two metals together as the O between them made way. It had no learned potential, hops or settling, so how fast its form arises is unknown, and charge 0 wasn't started from it. A hop moves an O or H by over 1.5 Å to another site, or changes what an H is bonded to. It keeps any trapped electrons at every minimum and saddle on its way, and in r²SCAN has a barrier back of at least 0.15 eV. Its barrier is r²SCAN's highest saddle over the start, with no zero-point energy or correction for images. Where it has several, those within 0.1 eV of that one were tested too, and some lower ones, as where its prefactor is large. Its rate adds the waiting time over any of them that lengthens the wait by a quarter or more in some method. An untested one may still be the slowest. A rate is along that one way, and counts no time in any minimum but the start. A hop's end may fall further. A single hop may be undone, so these aren't the activation energies of diffusion. Climbing-image nudged elastic bands (NEBs) ran towards the likeliest neighbouring minima. A saddle was sought at each hump, and any that converged was relaxed down both sides, until saddles, or NEBs with no hump, joined the two ends, or a few rounds had run. The lowest hops found are given, with each sort of end in turn. Rates are from harmonic transition-state theory with quantum modes and no thermal expansion, times Skodje and Truhlar's tunnelling factor for a parabolic barrier. A prefactor is one saddle's rate divided by exp(−barrier/kT), so it includes the zero-point energy, which the barrier leaves out. Every method's rate has r²SCAN's prefactor, in which any other mode within 15 cm⁻¹ of zero counts as 15. The modes are the whole cell's, at the lower cutoff. Structures and charges are r²SCAN's. In, Ga and Zn count as bonded to O within 2.65, 2.35 and 2.5 Å, and to H within 2.45, 2.2 and 2.25. A bond to O is broken or made if it passes that by 0.15 Å on both sides. Coordinates are in Å from the O, the vacant site, the H or the middle of two H.", "film's_making": "The film is modelled by 7 cubic, periodic and stoichiometric cells of 161 atoms, with no surface and no hydrogen of their own. A learned potential cooled each from a melt, at 10 K/ps from 1,900 to 700 K, at no pressure. 1 more of this film's cells was dropped for beginning to crystallise. r²SCAN relaxed the cells to zero pressure, though a cube keeps a shear stress of about 1 GPa, and aged them: it put a vacancy (neutral, and +2) or a proton at each O, or a hydride beside each metal atom, relaxed, undid that and relaxed again, and kept any form that was over 0.04 eV lower with no O–O or metal–metal bond. A wider search can still find lower ones. A sputtered or ALD film isn't made so, and its structure may differ.", "known_errors": "At 34 sites r²SCAN's search was repeated with twice the effort and another seed. Of their 50 lowest barriers, 37 stayed within 0.05 eV. The rest moved by a median of 24%, and three several-fold, mostly as the defect began in another form. At the full cutoff and with opposite finite differences, 12 hops' r²SCAN prefactors moved by 0.08 of a decade (root mean square; 20%), but the harmonic approximation itself wasn't tested. Converged again in cells eight times as large, in r²SCAN at the lower cutoff, 61 barriers moved by 0.10 eV (root mean square; 12% of their mean), and most where the defect rearranges the film widely. Nine more had saddles whose filled level lay over r²SCAN's conduction edge or within 0.3 eV of it, and at least four of those ionised. Even with their electrons kept at the defect, the nine fell by 25% on average (17% in HSE06 at those structures), and two by over 75%. At the same structures, 31 r²SCAN barriers differed in VASP by 0.05 eV (root mean square; 6%). Against the RPA at the same structures, 36 barriers of defects with H were on average 12% lower in r²SCAN, and 7 to 8% in HSE06 and DD-PBE0, while HISS's scattered by 12%. For 24 of bare vacancies, the root mean square difference was 5% in HSE06 and DD-PBE0, 10% in r²SCAN and 14% in HISS. ", "lab_check": "We found no measurement of single hops in a film, or of H⁻'s, so only H⁺'s long-range diffusion was tested. For H⁺ in crystalline In₂O₃, HSE06's diffusivity at 450 °C was 6 times the measured one, within our bar of 30 times, but its activation energy was 44% (0.21 eV) too high, which misses our bar of 25%. In amorphous InGaZnO₄, HSE06's diffusivity (a geometric mean of eight cells) was off from four measured ones by a factor of 12 (from the logarithms' root mean square), within the bar of 30, being about 12 times too low at 100 °C and 19 times too high at 400. Its activation energy was 54% (0.44 eV) over the slope through those four, which misses the bar of 25%, and the other methods' were 46 to 68% over. The search was widened after the first comparison, in which HSE06 had a factor of 14 and 61%. The four are from one study, by way of a later paper's figure, of films rich in H whose ratio we took to be 1:1:1, and don't lie on one line: deuterium's slope up to 200 °C is 0.89 eV, and H's from 300 °C is 1.29. In crystalline ZnO, where we set no bar as measured slopes disagree, HSE06's diffusivity at 300 °C was about 85 times two measured ones, which traps may lower. Models of films' anneals and transistors' drift that were built on like calculations have missed their tests against measurements.", "cell": {"atoms": "In28 Ga14 Zn28 O91", "side_Å": 12.71, "film's_density_g/cm³": 6.03}, "site": "cell 2, site 106, an O that was chosen at random, apart from its cell's others", "charges": [{"charge": "+1", "start": {"hydrogen_is": "a hydroxyl", "hydrogen": [{"nearest_O_Å": 0.987, "next_O_Å": 1.91, "between_those_O_Å": 2.89, "nearest_O's_metals": "Zn at 2.05 Å (5 O), In at 2.16 Å (6 O)", "Bader_charge_e": 0.6}]}, "search": "53 relaxations at neighbouring places, 55 NEBs and 67 saddles, after pooling with another search in this cell", "hops": [{"hop": "the proton moves to another O", "saddles_on_the_way": 4, "H_moves_Å": [4.11], "film's_change": {"furthest_move": "Zn by 1.70 Å", "move_over_0.5_Å": "1 Zn, 1 Ga, 3 O and 1 In", "bonds_broken": "1 Ga–O and 2 Zn–O", "bonds_made": "1 Ga–O and 2 Zn–O"}, "saddle": {"its_unstable_mode_moves_most": "H", "hydrogen": [{"nearest_O_Å": 1.168, "next_O_Å": 1.28, "between_those_O_Å": 2.39, "nearest_O's_metals": "Zn at 1.90 Å (4 O), In at 2.23 Å (6 O), Zn at 2.23 Å (5 O)", "Bader_charge_e": 0.59}], "atoms_within_3.5_Å_of_the_moving_H_xyz": "H 0.00 0.00 0.00; O -0.89 -0.27 0.71; O 1.13 0.53 -0.29; In 0.11 1.59 1.43; Zn -0.18 -2.35 0.39; Ga 2.30 -0.56 0.58; Ga -0.39 -0.45 -2.41; O -0.28 -2.09 -1.55; O -0.94 1.24 -2.11; O 1.36 0.11 2.52; Zn -2.78 -0.39 0.91; O 1.74 -2.28 0.79; O -1.12 2.91 0.14; Zn -2.35 1.84 -0.94", "imaginary_wavenumber_cm⁻¹": 905}, "end": {"hydrogen_is": "a hydroxyl", "hydrogen": [{"nearest_O_Å": 0.971, "next_O_Å": 2.0, "between_those_O_Å": 2.91, "nearest_O's_metals": "Ga at 1.87 Å (5 O), In at 2.35 Å (6 O), Zn at 2.43 Å (5 O)", "Bader_charge_e": 0.61}]}, "end_over_the_start_eV": {"r²SCAN": 0.18, "HSE06": 0.11, "DD-PBE0": 0.1, "HISS": 0.08, "HSE06, relaxed": 0.11}, "barrier_eV": {"r²SCAN": 0.72, "HSE06": 0.64, "DD-PBE0": 0.64, "HISS": 0.66, "HSE06, relaxed": 0.64}, "barrier's_range_across_methods": {"eV": 0.08, "percent_of_their_mean": 12}, "zero-point_change_eV": -0.08, "other_saddles_that_slow_it": [{"over_r²SCAN's_highest_eV": {"r²SCAN": -0.1, "HSE06": -0.1, "DD-PBE0": -0.11, "HISS": -0.17}, "imaginary_wavenumber_cm⁻¹": 78, "zero-point_change_eV": 0.03, "prefactor_THz": {"100 °C": 0.8, "250 °C": 0.96, "400 °C": 1.1}}, {"over_r²SCAN's_highest_eV": {"r²SCAN": -0.11, "HSE06": -0.09, "DD-PBE0": -0.09, "HISS": -0.13}, "imaginary_wavenumber_cm⁻¹": 67, "zero-point_change_eV": 0.02, "prefactor_THz": {"100 °C": 1.8, "250 °C": 2.1, "400 °C": 2.2}}], "rates": {"100 °C": {"prefactor_THz": 21.0, "log10_of_the_rate_per_second": {"r²SCAN": 3.2, "HSE06": 4.2, "DD-PBE0": 4.2, "HISS": 4.3, "HSE06, relaxed": 4.2}, "range_in_decades": 1.1, "H's_rate_over_D's": 2.3}, "250 °C": {"prefactor_THz": 7.1, "log10_of_the_rate_per_second": {"r²SCAN": 5.6, "HSE06": 6.3, "DD-PBE0": 6.3, "HISS": 6.4, "HSE06, relaxed": 6.3}, "range_in_decades": 0.8, "H's_rate_over_D's": 1.9}, "400 °C": {"prefactor_THz": 4.1, "log10_of_the_rate_per_second": {"r²SCAN": 6.9, "HSE06": 7.5, "DD-PBE0": 7.5, "HISS": 7.5, "HSE06, relaxed": 7.5}, "range_in_decades": 0.6, "H's_rate_over_D's": 1.6}}, "notes": ["Its rates, and H's over D's (in r²SCAN), count the other saddles given too, while the barrier and the prefactor beside them are those of r²SCAN's highest alone. A height over it is from single points at both saddles, as the search left them, with spin tested only at a narrow gap. Relaxed HSE06 takes HSE06's."]}, {"hop": "the proton moves to another O", "saddles_on_the_way": 3, "H_moves_Å": [3.91], "film's_change": {"furthest_move": "Zn by 1.73 Å", "move_over_0.5_Å": "1 Zn and 1 O", "bonds_broken": "2 Zn–O", "bonds_made": "2 Zn–O"}, "saddle": {"its_unstable_mode_moves_most": "H", "hydrogen": [{"nearest_O_Å": 1.166, "next_O_Å": 1.3, "between_those_O_Å": 2.43, "nearest_O's_metals": "Ga at 1.91 Å (4 O), Zn at 2.05 Å (5 O), In at 2.41 Å (6 O)", "Bader_charge_e": 0.59}], "atoms_within_3.5_Å_of_the_moving_H_xyz": "H 0.00 0.00 0.00; O 0.49 -0.71 -0.79; O -0.12 0.74 1.06; Zn 0.87 -1.53 1.05; Ga 1.28 0.91 -1.39; Zn -1.95 0.59 1.49; O -0.01 2.09 -1.80; O 2.34 1.57 0.00; O -1.76 -0.26 -2.40; Zn -1.38 2.67 -0.55; In 1.01 2.43 1.70; O -2.46 -1.40 1.44; In -0.78 -2.06 -2.32; O 2.75 -1.32 1.24; O -2.92 1.59 0.03; O 0.42 -1.52 3.07; O 0.03 -3.32 0.99", "imaginary_wavenumber_cm⁻¹": 895}, "end": {"hydrogen_is": "a hydroxyl", "hydrogen": [{"nearest_O_Å": 1.041, "next_O_Å": 1.49, "between_those_O_Å": 2.47, "nearest_O's_metals": "Ga at 1.89 Å (4 O), Zn at 2.06 Å (5 O), In at 2.57 Å (6 O)", "Bader_charge_e": 0.62}]}, "end_over_the_start_eV": {"r²SCAN": 0.24, "HSE06": 0.14, "DD-PBE0": 0.14, "HISS": 0.13, "HSE06, relaxed": 0.14}, "barrier_eV": {"r²SCAN": 0.91, "HSE06": 0.86, "DD-PBE0": 0.87, "HISS": 0.92, "HSE06, relaxed": 0.86}, "barrier's_range_across_methods": {"eV": 0.06, "percent_of_their_mean": 7}, "zero-point_change_eV": -0.11, "rates": {"100 °C": {"prefactor_THz": 720.0, "log10_of_the_rate_per_second": {"r²SCAN": 2.6, "HSE06": 3.3, "DD-PBE0": 3.1, "HISS": 2.4, "HSE06, relaxed": 3.2}, "range_in_decades": 0.9, "H's_rate_over_D's": 4.4}, "250 °C": {"prefactor_THz": 230.0, "log10_of_the_rate_per_second": {"r²SCAN": 5.6, "HSE06": 6.1, "DD-PBE0": 6.0, "HISS": 5.5, "HSE06, relaxed": 6.1}, "range_in_decades": 0.6, "H's_rate_over_D's": 2.8}, "400 °C": {"prefactor_THz": 130.0, "log10_of_the_rate_per_second": {"r²SCAN": 7.3, "HSE06": 7.7, "DD-PBE0": 7.6, "HISS": 7.2, "HSE06, relaxed": 7.7}, "range_in_decades": 0.5, "H's_rate_over_D's": 2.3}}}, {"hop": "the proton moves to another O", "saddles_on_the_way": 5, "H_moves_Å": [2.56], "film's_change": {"furthest_move": "Zn by 1.61 Å", "move_over_0.5_Å": "2 Zn, 4 O and 1 In", "bonds_broken": "2 In–O and 2 Zn–O", "bonds_made": "1 Ga–O and 2 Zn–O"}, "saddle": {"its_unstable_mode_moves_most": "H", "hydrogen": [{"nearest_O_Å": 1.194, "next_O_Å": 1.23, "between_those_O_Å": 2.42, "nearest_O's_metals": "Ga at 1.84 Å (4 O), Ga at 1.88 Å (4 O)", "Bader_charge_e": 0.62}], "atoms_within_3.5_Å_of_the_moving_H_xyz": "H 0.00 0.00 0.00; O 1.03 0.05 0.61; O -1.11 0.00 -0.51; Zn -1.62 -0.98 1.25; Ga 2.22 -1.12 -0.15; In -1.25 2.21 -0.05; Ga 1.09 1.16 2.12; Zn -0.71 -0.50 -2.50; O -0.64 1.82 1.91; O 0.82 2.69 -0.78; O 1.34 -2.51 -0.95; O 1.13 -0.27 -2.99; In 1.93 1.48 -2.14; O -1.58 -2.81 0.35; O -0.86 -1.41 2.95", "imaginary_wavenumber_cm⁻¹": 563}, "end": {"hydrogen_is": "a hydroxyl", "hydrogen": [{"nearest_O_Å": 1.007, "next_O_Å": 1.58, "between_those_O_Å": 2.59, "nearest_O's_metals": "Zn at 1.96 Å (4 O), In at 2.21 Å (6 O), In at 2.47 Å (6 O)", "Bader_charge_e": 0.61}]}, "end_over_the_start_eV": {"r²SCAN": 0.45, "HSE06": 0.48, "DD-PBE0": 0.5, "HISS": 0.73, "HSE06, relaxed": 0.48}, "barrier_eV": {"r²SCAN": 0.93, "HSE06": 0.99, "DD-PBE0": 1.03, "HISS": 1.32, "HSE06, relaxed": 0.99}, "barrier's_range_across_methods": {"eV": 0.39, "percent_of_their_mean": 37}, "zero-point_change_eV": -0.18, "other_saddles_that_slow_it": [{"over_r²SCAN's_highest_eV": {"r²SCAN": 0.0, "HSE06": -0.01, "DD-PBE0": -0.02, "HISS": -0.08}, "imaginary_wavenumber_cm⁻¹": 36, "zero-point_change_eV": -0.07, "prefactor_THz": {"100 °C": 27.0, "250 °C": 19.0, "400 °C": 16.0}}, {"over_r²SCAN's_highest_eV": {"r²SCAN": -0.01, "HSE06": -0.03, "DD-PBE0": -0.04, "HISS": -0.07}, "imaginary_wavenumber_cm⁻¹": 73, "zero-point_change_eV": -0.08, "prefactor_THz": {"100 °C": 84.0, "250 °C": 53.0, "400 °C": 42.0}}, {"over_r²SCAN's_highest_eV": {"r²SCAN": -0.16, "HSE06": -0.18, "DD-PBE0": -0.2, "HISS": -0.34}, "imaginary_wavenumber_cm⁻¹": 96, "zero-point_change_eV": -0.05, "prefactor_THz": {"100 °C": 36.0, "250 °C": 30.0, "400 °C": 29.0}}], "rates": {"100 °C": {"prefactor_THz": 2400.0, "log10_of_the_rate_per_second": {"r²SCAN": 0.8, "HSE06": 0.2, "DD-PBE0": -0.2, "HISS": -3.5, "HSE06, relaxed": 0.2}, "range_in_decades": 4.3, "H's_rate_over_D's": 1.1}, "250 °C": {"prefactor_THz": 690.0, "log10_of_the_rate_per_second": {"r²SCAN": 4.2, "HSE06": 3.8, "DD-PBE0": 3.5, "HISS": 1.1, "HSE06, relaxed": 3.8}, "range_in_decades": 3.1, "H's_rate_over_D's": 1.1}, "400 °C": {"prefactor_THz": 360.0, "log10_of_the_rate_per_second": {"r²SCAN": 6.1, "HSE06": 5.8, "DD-PBE0": 5.6, "HISS": 3.7, "HSE06, relaxed": 5.8}, "range_in_decades": 2.4, "H's_rate_over_D's": 1.1}}, "notes": ["Its rates, and H's over D's (in r²SCAN), count the other saddles given too, while the barrier and the prefactor beside them are those of r²SCAN's highest alone. A height over it is from single points at both saddles, as the search left them, with spin tested only at a narrow gap. Relaxed HSE06 takes HSE06's."]}, {"hop": "the proton moves to another O", "saddles_on_the_way": 3, "H_moves_Å": [4.25], "film's_change": {"furthest_move": "Zn by 1.60 Å", "move_over_0.5_Å": "2 Zn, 4 O and 1 In", "bonds_broken": "2 In–O and 2 Zn–O", "bonds_made": "2 In–O, 2 Ga–O and 2 Zn–O"}, "saddle": {"its_unstable_mode_moves_most": "H", "hydrogen": [{"nearest_O_Å": 1.182, "next_O_Å": 1.3, "between_those_O_Å": 2.45, "nearest_O's_metals": "Ga at 1.89 Å (4 O), In at 2.25 Å (6 O), In at 2.31 Å (6 O)", "Bader_charge_e": 0.58}], "atoms_within_3.5_Å_of_the_moving_H_xyz": "H 0.00 0.00 0.00; O 1.03 -0.04 -0.58; O -1.21 -0.27 0.38; In -0.43 -1.52 -1.44; Zn -0.84 1.66 1.14; Ga 2.19 1.32 0.01; In 1.97 -1.64 0.79; O 1.01 2.37 0.88; O -1.42 2.40 -0.63; O -1.49 -0.02 -2.53; O 0.86 -1.29 2.52; O 0.81 -2.91 -0.43; In -2.88 0.78 -0.87; O 2.84 0.28 1.38; Zn -0.75 1.92 -2.48; O -0.71 1.01 2.98; In -1.19 -1.18 2.89; Zn 1.47 0.62 3.09", "imaginary_wavenumber_cm⁻¹": 948}, "end": {"hydrogen_is": "a hydroxyl", "hydrogen": [{"nearest_O_Å": 0.985, "next_O_Å": 1.81, "between_those_O_Å": 2.75, "nearest_O's_metals": "Zn at 2.09 Å (4 O), In at 2.25 Å (6 O), In at 2.54 Å (6 O), In at 2.61 Å (6 O)", "Bader_charge_e": 0.56}]}, "end_over_the_start_eV": {"r²SCAN": 0.69, "HSE06": 0.78, "DD-PBE0": 0.81, "HISS": 1.08, "HSE06, relaxed": 0.77}, "barrier_eV": {"r²SCAN": 1.29, "HSE06": 1.36, "DD-PBE0": 1.39, "HISS": 1.66, "HSE06, relaxed": 1.36}, "barrier's_range_across_methods": {"eV": 0.37, "percent_of_their_mean": 26}, "zero-point_change_eV": -0.17, "rates": {"100 °C": {"prefactor_THz": 6100.0, "log10_of_the_rate_per_second": {"r²SCAN": -1.6, "HSE06": -2.5, "DD-PBE0": -3.0, "HISS": -6.6, "HSE06, relaxed": -2.6}, "range_in_decades": 5.0, "H's_rate_over_D's": 4.6}, "250 °C": {"prefactor_THz": 1400.0, "log10_of_the_rate_per_second": {"r²SCAN": 2.7, "HSE06": 2.1, "DD-PBE0": 1.7, "HISS": -0.8, "HSE06, relaxed": 2.0}, "range_in_decades": 3.6, "H's_rate_over_D's": 2.9}, "400 °C": {"prefactor_THz": 680.0, "log10_of_the_rate_per_second": {"r²SCAN": 5.2, "HSE06": 4.7, "DD-PBE0": 4.4, "HISS": 2.4, "HSE06, relaxed": 4.7}, "range_in_decades": 2.8, "H's_rate_over_D's": 2.3}}}], "notes": ["The search ended while the defect was still finding lower forms, so few of this one's hops were tried."]}, {"charge": "−1", "start": {"hydrogen_is": "H on metal", "hydrogen": [{"nearest_O_Å": 2.509, "its_metals": "Zn at 1.64 Å (3 O), In at 2.05 Å (4 O)", "Bader_charge_e": -0.44}]}, "search": "60 relaxations at neighbouring places, 28 NEBs and 33 saddles", "ionising": "It can give electrons to the conduction band, as it becomes a hydroxyl. In r²SCAN the lowest such way found has its top 1.13 eV over the start. That is only an upper bound, and has no rate, since the band lies well over its true edge at this k-point.", "hops": [{"hop": "H moves among the metals", "saddles_on_the_way": 2, "at_the_highest": "a rearrangement on the way", "H_moves_Å": [2.62], "film's_change": {"furthest_move": "O by 1.66 Å", "move_over_0.5_Å": "6 O, 2 In and 2 Zn", "bonds_broken": "4 In–O, 1 Ga–O and 2 Zn–O", "bonds_made": "4 In–O, 1 Ga–O and 4 Zn–O"}, "saddle": {"its_unstable_mode_moves_most": "O", "hydrogen": [{"nearest_O_Å": 2.54, "its_metals": "Zn at 1.76 Å (4 O), In at 1.96 Å (4 O)", "Bader_charge_e": -0.45}], "moving_O's_metals": "Zn at 1.92 Å (4 O), In at 2.06 Å (5 O), In at 2.09 Å (6 O)", "atoms_within_3.5_Å_of_the_moving_O_xyz": "O 0.00 0.00 0.00; Zn -0.61 -0.26 -1.80; In -1.05 1.05 1.43; In 1.30 -1.40 0.83; O 0.03 1.52 -2.20; In 0.76 2.53 -0.52; O 0.89 -0.44 2.70; H 1.46 2.24 1.28; O 2.22 -2.00 -0.95; O -2.05 -0.59 2.32; O 3.06 0.11 0.78; O -2.37 -0.89 -2.08; O -0.92 3.18 0.58; O -3.07 1.42 0.75; O 0.54 -1.40 -3.14", "imaginary_wavenumber_cm⁻¹": 36}, "end": {"hydrogen_is": "H on metal", "hydrogen": [{"nearest_O_Å": 2.716, "its_metals": "In at 1.84 Å (4 O), In at 1.92 Å (5 O)", "Bader_charge_e": -0.42}]}, "end_over_the_start_eV": {"r²SCAN": -0.11, "HSE06": -0.06, "DD-PBE0": -0.06, "HISS": -0.01, "HSE06, relaxed": -0.04}, "barrier_eV": {"r²SCAN": 0.66, "HSE06": 0.73, "DD-PBE0": 0.73, "HISS": 0.85}, "barrier's_range_across_methods": {"eV": 0.19, "percent_of_their_mean": 25}, "zero-point_change_eV": -0.07, "rates": {"100 °C": {"prefactor_THz": 190.0, "log10_of_the_rate_per_second": {"r²SCAN": 5.4, "HSE06": 4.5, "DD-PBE0": 4.4, "HISS": 2.9}, "range_in_decades": 2.5, "H's_rate_over_D's": 1.1}, "250 °C": {"prefactor_THz": 150.0, "log10_of_the_rate_per_second": {"r²SCAN": 7.8, "HSE06": 7.2, "DD-PBE0": 7.1, "HISS": 6.0}, "range_in_decades": 1.8, "H's_rate_over_D's": 1.1}, "400 °C": {"prefactor_THz": 130.0, "log10_of_the_rate_per_second": {"r²SCAN": 9.2, "HSE06": 8.7, "DD-PBE0": 8.6, "HISS": 7.8}, "range_in_decades": 1.4, "H's_rate_over_D's": 1.0}}, "notes": ["At the saddle, relaxing in HSE06 led to another structure, with a move of 0.6 Å, so that has no value."]}, {"hop": "H moves among the metals", "saddles_on_the_way": 2, "H_moves_Å": [2.41], "film's_change": {"furthest_move": "O by 1.01 Å", "move_over_0.5_Å": "2 O and 1 Zn", "bonds_broken": "2 Zn–O", "bonds_made": "1 In–O, 1 Ga–O and 1 Zn–O"}, "saddle": {"its_unstable_mode_moves_most": "H", "hydrogen": [{"nearest_O_Å": 2.382, "its_metals": "Zn at 1.83 Å (3 O), Zn at 1.94 Å (4 O), Zn at 2.15 Å (3 O)", "Bader_charge_e": -0.46}], "atoms_within_3.5_Å_of_the_moving_H_xyz": "H 0.00 0.00 0.00; Zn -1.21 -1.34 0.33; Zn 1.38 1.35 -0.17; Zn -0.06 0.62 2.06; Zn -1.47 1.44 -1.08; O -0.12 -1.35 1.96; O -0.24 2.50 -0.01; O -2.51 -0.03 -0.33; O 2.56 -0.15 0.69; O 2.11 0.48 -1.74; In 1.82 -1.98 1.28; O -0.65 1.12 -2.92; O -1.81 1.46 2.26", "imaginary_wavenumber_cm⁻¹": 208}, "end": {"hydrogen_is": "H on metal", "hydrogen": [{"nearest_O_Å": 2.386, "its_metals": "Zn at 1.62 Å (3 O), Zn at 1.71 Å (3 O), Zn at 2.21 Å (4 O)", "Bader_charge_e": -0.4}]}, "end_over_the_start_eV": {"r²SCAN": 0.3, "HSE06": 0.3, "DD-PBE0": 0.3, "HISS": 0.31, "HSE06, relaxed": 0.27}, "barrier_eV": {"r²SCAN": 0.7, "HSE06": 0.73, "DD-PBE0": 0.75, "HISS": 0.91, "HSE06, relaxed": 0.72}, "barrier's_range_across_methods": {"eV": 0.22, "percent_of_their_mean": 29}, "zero-point_change_eV": -0.08, "rates": {"100 °C": {"prefactor_THz": 170.0, "log10_of_the_rate_per_second": {"r²SCAN": 4.9, "HSE06": 4.3, "DD-PBE0": 4.1, "HISS": 1.9, "HSE06, relaxed": 4.5}, "range_in_decades": 2.9, "H's_rate_over_D's": 1.4}, "250 °C": {"prefactor_THz": 110.0, "log10_of_the_rate_per_second": {"r²SCAN": 7.4, "HSE06": 7.0, "DD-PBE0": 6.8, "HISS": 5.3, "HSE06, relaxed": 7.1}, "range_in_decades": 2.1, "H's_rate_over_D's": 1.3}, "400 °C": {"prefactor_THz": 94.0, "log10_of_the_rate_per_second": {"r²SCAN": 8.8, "HSE06": 8.5, "DD-PBE0": 8.4, "HISS": 7.1, "HSE06, relaxed": 8.6}, "range_in_decades": 1.6, "H's_rate_over_D's": 1.2}}}]}], "note_on_the_runs": "A run of rough relaxations has up to four, with the time of all and the steps of the longest.", "run_times": ["rough r²SCAN relaxations of a search, in our DFT code, 27 runs (162 atoms): 62 to 558 s each on 8 vCPUs (AMD EPYC, Intel Xeon).", "rough r²SCAN bands, with their saddles and descents, in our DFT code, 83 runs (162 atoms): 92 to 2,736 s each on 8 vCPUs (AMD EPYC, Intel Xeon).", "rough r²SCAN relaxations of a search, in our DFT code, 5 runs (162 atoms): 298 to 1,189 s each on 4 vCPUs (AMD EPYC, Intel Xeon).", "a rough r²SCAN saddle and its descents, in our DFT code, 3 runs (162 atoms): 336 to 638 s each on 4 vCPUs (AMD EPYC).", "r²SCAN saddle search and single point, in our DFT code, 7 runs (162 atoms): 167 to 522 s each on 8 vCPUs (AMD EPYC, AMD EPYC 9755, Intel Xeon).", "single points in HSE06, DD-PBE0, HISS, with the search for lower states, in our DFT code, 8 runs (162 atoms): 37 to 46 s each on one H100.", "HSE06 saddle search and single point, in our DFT code, 4 runs (162 atoms): 27 to 37 s each on one H100.", "r²SCAN relaxation and single point, in our DFT code, 6 runs (162 atoms): 141 to 352 s each on 8 vCPUs (AMD EPYC, AMD EPYC 9755).", "HSE06 relaxation and single point, in our DFT code, 4 runs (162 atoms): 20 to 30 s each on one H100.", "the whole cell's rough r²SCAN force constants, by finite differences, in our DFT code, 12 runs (162 atoms): 163 to 223 s each on one H100.", "single points in HSE06, DD-PBE0, HISS, with the search for lower states, in our DFT code, 4 runs (162 atoms): 36 to 52 s each on one H200.", "HSE06 saddle search and single point, in our DFT code, 2 runs (162 atoms): 32 to 49 s each on one H200.", "HSE06 relaxation and single point, in our DFT code, 2 runs (162 atoms): 20 s each on one H200.", "the whole cell's rough r²SCAN force constants, by finite differences, in our DFT code, 3 runs (162 atoms): 151 to 166 s each on one H200.", "single points in r²SCAN, HSE06, DD-PBE0, HISS, with the search for lower states, in our DFT code, 11 runs (162 atoms): 40 to 87 s each on one H100."]}